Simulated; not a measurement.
{"material": "amorphous Ga₈₃Zr₁₇ oxide", "nominal_atomic_percent": {"Ga": 32.11, "O": 61.32, "Zr": 6.58}, "how_its_cells_were_made": "The learned potential PET-MAD-S 1.6 cooled 6 melts of about 100 atoms (starting temperature 2800 to 3200 K) at 61 to 71 K/ps, with its pressure corrected to DFT's, to 45% of their starting temperature, and then to 300 K in a few ps. VASP, in r²SCAN+rVV10 without spin, then relaxed each glass's atoms and volume at 0 K. Springs kept the hot anions from pairing. So fast a quench leaves more disorder than a real glass has, and the composition may really crystallise or unmix.", "cell": "Number 5 of 6. One cell's values scatter about the glass's.", "atoms_in_the_cell": {"Ga": 32, "O": 62, "Zr": 7}, "structure": {"method": "A learned potential's quench, last relaxed in r²SCAN+rVV10 by our DFT code.", "cubic_cell_side_angstrom": 10.615, "positions_angstrom": {"Ga": [[9.43, 1.83, 2.57], [0.44, 3.56, 4.7], [8.1, 4.57, 3.57], [0.58, 5.5, 7.24], [0.09, 5.36, 2.01], [4.06, 9.81, 1.53], [3.18, 2.19, 9.21], [0.27, 1.48, 10.38], [3.28, 7.18, 1.62], [4.4, 10.54, 7.83], [6.31, 9.07, 4.49], [6.46, 7.13, 1.79], [7.09, 6.3, 5.34], [5.4, 4.16, 0.04], [4.11, 7.48, 6.37], [9.01, 8.34, 3.93], [6.85, 2.85, 6.15], [9.67, 2.7, 7.49], [7.67, 0.09, 6.65], [3.51, 0.55, 4.4], [7.98, 9.66, 1.5], [2.32, 5.81, 4.43], [8.4, 3.75, 0.45], [2.29, 4.95, 10.26], [6.18, 1.12, 10.46], [5.48, 5.2, 7.82], [1.23, 8.55, 5.61], [3.94, 7.71, 9.22], [10.44, 6.7, 10.0], [8.21, 5.47, 8.45], [10.15, 8.53, 7.84], [1.8, 9.66, 9.85]], "O": [[4.55, 2.4, 4.26], [6.86, 1.27, 5.21], [1.03, 5.51, 9.03], [6.49, 5.97, 3.42], [1.4, 4.27, 1.17], [0.71, 8.3, 9.27], [0.3, 6.87, 1.1], [8.87, 4.87, 1.91], [7.64, 7.99, 0.57], [9.55, 4.55, 7.29], [3.65, 8.8, 7.61], [0.55, 1.36, 2.66], [3.11, 6.6, 10.49], [5.73, 7.7, 9.26], [7.94, 0.78, 2.51], [2.68, 7.47, 5.21], [0.24, 8.52, 4.11], [7.48, 10.44, 10.41], [3.63, 0.95, 6.29], [2.04, 2.07, 0.06], [4.07, 5.03, 4.98], [6.99, 6.16, 7.19], [0.13, 2.24, 6.03], [5.66, 7.63, 5.41], [8.98, 7.22, 8.86], [0.04, 1.61, 8.57], [3.01, 0.58, 2.47], [5.56, 5.51, 1.24], [8.69, 9.65, 7.88], [2.13, 2.92, 4.16], [5.05, 10.25, 3.96], [7.22, 8.57, 2.95], [6.72, 3.33, 2.92], [4.87, 8.12, 1.81], [5.28, 3.52, 6.94], [2.45, 2.77, 7.6], [0.62, 5.25, 3.76], [4.2, 3.28, 1.67], [3.79, 3.97, 9.68], [6.51, 4.82, 9.24], [7.98, 9.43, 5.24], [6.19, 10.06, 7.65], [4.82, 1.26, 9.19], [3.22, 5.8, 2.78], [0.25, 7.22, 6.69], [2.42, 8.74, 2.09], [1.65, 4.7, 5.97], [7.32, 4.38, 5.28], [5.44, 0.48, 1.44], [6.76, 2.84, 0.24], [2.45, 0.34, 8.59], [3.54, 9.3, 10.34], [9.59, 9.38, 2.32], [3.98, 6.22, 7.71], [0.58, 9.75, 6.88], [8.7, 6.6, 4.5], [1.86, 10.41, 4.78], [9.42, 3.17, 3.84], [9.53, 2.31, 0.73], [9.19, 4.88, 9.91], [0.67, 10.43, 0.46], [7.99, 1.97, 7.36]], "Zr": [[4.99, 4.57, 3.13], [1.48, 0.9, 6.83], [2.38, 2.54, 2.07], [7.34, 8.71, 9.21], [0.92, 9.92, 2.67], [6.15, 1.44, 3.23], [3.48, 3.3, 5.91]]}}, "density": {"method": "The volume that VASP's r²SCAN+rVV10 gave after the learned potential's quench.", "known_error": "It was 4% from the measured density (root mean square) in 45 oxide glasses and dense films.", "g_per_cm3": 5.36}, "thermal_conductivity": {"method": "Calculated by the harmonic theory of Allen and Feldman, in r²SCAN+rVV10 without spin, by our plane-wave PAW DFT code. That relaxed the cell's atoms again at its volume, to 0.003 eV/Å, and found its force constants by perturbation theory, at 500 eV and Γ. They were interpolated to 4×4×4 wavevectors, with the long-ranged forces of the Born charges. A mode's diffusivity sums its couplings to the others by the heat flux, and we gave that sum's delta function a Gaussian's standard deviation of 1.1 meV, which is four spacings of the lower half of the modes. The modes have Bose–Einstein statistics, and the structure is frozen at every temperature. Anharmonicity, the long free paths of sound waves, any electrons' heat and a film's interfaces are left out.", "known_error": "It usually reads low, and it failed its check on films. For about 55 bulk oxide glasses at room temperature, it gave a median 0.8 of the measured value, and 0.65 to 1.1 for eight in ten. About a quarter of those were measured as diffusivities, which we multiplied by our own heat capacities. For 19 oxide and nitride films the median was 0.8 too, but that range was 0.5 to 1.6, and it predicted the changes between one laboratory's films no better than assuming none. In–Zn and In–Ga–Zn oxides read 0.45 to 0.75, and no oxide of Hf or Zr could be checked. Other temperatures are nearly unchecked, and the cold values can be much lower still, as Si₃N₄'s was at 100 K.", "at_300_k_w_per_m_k": 0.932, "along_x_y_and_z_at_300_k_w_per_m_k": [0.932, 0.915, 0.95], "by_temperature_w_per_m_k": {"100 K": 0.489, "150 K": 0.668, "200 K": 0.789, "250 K": 0.873, "300 K": 0.932, "400 K": 1.01, "500 K": 1.05, "600 K": 1.07}}, "dielectric_response": {"method": "Perturbation theory in r²SCAN+rVV10 by our DFT code, on a shifted 2×2×2 mesh, with the ions' part from the harmonic modes at Γ. One soft mode can dominate that part in a cell.", "known_error": "These weren't themselves checked against measurements. In 356 oxide cells both constants were a median 2% above those of a method in VASP, whose static constant erred by about 25% against measured oxides. That one was 1.6 to 1.8 times too high for five of nine films with much La or Zr, and only 0.4 to 0.6 of the four highest measured constants, those of Nb₂O₅, SrTa₂O₆, LaLuO₃ and a bismuth borate.", "electronic_dielectric_constant": 3.84, "static_dielectric_constant": 13.6, "mean_born_charges_e": {"Ga": 3.03, "O": -2.12, "Zr": 4.87}}, "run_times": ["r²SCAN+rVV10 relaxation, perturbation theory with a field and Allen–Feldman sums in our DFT code (101 atoms): 627 s on 16 vCPUs (AMD EPYC)."]}